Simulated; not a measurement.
{"formula": "Y3S2", "space_group": "R-3c", "property": "Bader charges", "method": {"name": "r²SCAN, with Bader's analysis of the density", "program": "our DFT code", "known_error": "In our tests on over 100 crystals, our DFT code's and VASP's mean charges of an element differed by 0.01 e in the median, and by about 0.3 e at most, in perchlorates, where our DFT code's match a calculation with all the electrons."}, "notes": ["A Bader charge is not an oxidation state: in a salt it's usually smaller, and in an alloy it also counts how the atoms share the space.", "Our own script averages the atoms' charges, and gives any maximum of the density on a bond between two like atoms of a non-metal or metalloid to those atoms.", "Electrons between the atoms, as in an electride, count as an atom's unless the density has a maximum there."], "caution": "The crystal's structure or ground state is in some doubt; see the notes after the results.", "values": {"mean_charges_e": {"Y": 1.24, "S": -1.85}, "mean_basin_volumes_Å3": {"Y": 22.6, "S": 27.7}}, "structure": {"cell": {"a": 6.672, "c": 19.169}, "sites": [["Y", "18e", 0.3305, 0, 0.25], ["S", "12c", 0, 0, 0.1634]], "relaxed_in": "r²SCAN", "starting_structure": "a calculated one from the Alexandria database"}, "ground_state": {"method": "r²SCAN", "program": "our DFT code", "energy_above_hull_meV_per_atom": 69, "magnetic_order": "antiferromagnetic"}, "notes_on_the_results": {"notes": ["The remaining notes are on the crystal's structure and ground state.", "The crystal lies 69 meV per atom above another structure of this formula, one from Alexandria in space group R-3m.", "Only some starts reach its moments, and DFT often gives such a metal moments that the real one lacks, so this one's may not be real."]}, "run_times": {"this_property": ["Our DFT code, r²SCAN single point with Bader charges (10 atoms, 432 k-points, spin-polarised): 48 s on 16 vCPUs (Intel Xeon)."]}}